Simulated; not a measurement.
{"series": "The ions of TaFₙCl3, in the gas", "what_changes": "the number of F ligands, n", "about": "These values are gathered from the members' own records, and the series may have further members that aren't given here. A pair of members is compared in the methods that have both. The methods disagree on it if two put it in opposite orders, each by more than any stated margin, and it's otherwise too close to tell if one is within that margin. Signs are counted likewise. A percentage is null where the mean size is within the margin. Agreement between methods doesn't show that they're right.", "quantities": [{"quantity": "the vertical ionisation energy, in eV", "methods_and_checks": ["Single points in PySCF, in a triple-zeta basis with diffuse functions (quadruple zeta for CCSD(T)), on ωB97X-D3(BJ) structures, with a shared spin–orbit shift and, unless the value is vertical, zero-point energy. A member may never have been made. The check that follows covers only the members that are marked as within it. On 24 measured vertical ionisation energies of transition metals' compounds (d⁰ and d¹⁰ halides and oxides, metallocenes and two carbonyls), ωB97M-V is off by a mean of 0.22 eV (2.3%), which passes the limit of 5% that was set beforehand, as do its trends."], "members": [{"member": "TaCl3", "note": "The methods disagree on the spin of TaCl3: the triplet is lower in PBE0-D3(BJ), by up to 0.03 eV. The relaxed TaCl3 is taken as the singlet in every method. In ωB97M-V, TaCl3 is a mixture of spins (⟨S²⟩ is 0.43, against 0.00 for a pure singlet), and no energy is corrected for that.", "ωB97M-V": 7.82, "PBE0-D3(BJ)": 7.65, "r²SCAN-D4": 7.6, "B2GP-PLYP-D3(BJ)": 7.61, "CCSD(T)": 7.68}, {"member": "TaFCl3", "ωB97M-V": 8.02, "PBE0-D3(BJ)": 7.91, "r²SCAN-D4": 7.77, "B2GP-PLYP-D3(BJ)": 7.76, "CCSD(T)": 7.83}, {"member": "TaF2Cl3", "ωB97M-V": 12.46, "PBE0-D3(BJ)": 12.01, "r²SCAN-D4": 11.61, "B2GP-PLYP-D3(BJ)": 12.41, "CCSD(T)": 12.48}], "agreement": {"margin": 0.05, "all methods": {"on_each_member's_sign": {"agree": 3, "disagree": 0}, "on_each_pair's_order": {"agree": 3, "disagree": 0}}, "PBE0-D3(BJ) against ωB97M-V": {"on_each_member's_sign": {"agree": 3, "disagree": 0}, "on_each_pair's_order": {"agree": 3, "disagree": 0}, "mean_difference": -0.243, "mean_absolute_difference_as_percent_of_the_mean_size": 2.6, "mean_absolute_difference_in_changes_between_members_as_percent_of_their_mean_size": 7.3}, "r²SCAN-D4 against ωB97M-V": {"on_each_member's_sign": {"agree": 3, "disagree": 0}, "on_each_pair's_order": {"agree": 3, "disagree": 0}, "mean_difference": -0.44, "mean_absolute_difference_as_percent_of_the_mean_size": 4.7, "mean_absolute_difference_in_changes_between_members_as_percent_of_their_mean_size": 13.6}, "B2GP-PLYP-D3(BJ) against ωB97M-V": {"on_each_member's_sign": {"agree": 3, "disagree": 0}, "on_each_pair's_order": {"agree": 3, "disagree": 0}, "mean_difference": -0.173, "mean_absolute_difference_as_percent_of_the_mean_size": 1.8, "mean_absolute_difference_in_changes_between_members_as_percent_of_their_mean_size": 4.5}, "CCSD(T) against ωB97M-V": {"on_each_member's_sign": {"agree": 3, "disagree": 0}, "on_each_pair's_order": {"agree": 3, "disagree": 0}, "mean_difference": -0.103, "mean_absolute_difference_as_percent_of_the_mean_size": 1.2, "mean_absolute_difference_in_changes_between_members_as_percent_of_their_mean_size": 4.5}}}, {"quantity": "the adiabatic ionisation energy, in eV", "methods_and_checks": ["Single points in PySCF, in a triple-zeta basis with diffuse functions (quadruple zeta for CCSD(T)), on ωB97X-D3(BJ) structures, with a shared spin–orbit shift and, unless the value is vertical, zero-point energy. A member may never have been made. Each ion has the lowest form that any start reached. Other isomers weren't searched for, and may lie lower. The check that follows covers only the members that are marked as within it. On 23 measured adiabatic ionisation energies of transition metals' compounds (small oxides, carbonyls, Cp compounds and three monofluorides), ωB97M-V is off by a mean of 0.22 eV (2.9%), which passes the limit of 5% that was set beforehand, as do its trends."], "members": [{"member": "TaCl3", "note": "The methods disagree on the spin of TaCl3: the triplet is lower in PBE0-D3(BJ), by up to 0.03 eV. The relaxed TaCl3 is taken as the singlet in every method. In ωB97M-V, TaCl3 is a mixture of spins (⟨S²⟩ is 0.43, against 0.00 for a pure singlet), and no energy is corrected for that.", "ωB97M-V": 7.69, "PBE0-D3(BJ)": 7.52, "r²SCAN-D4": 7.49, "B2GP-PLYP-D3(BJ)": 7.5, "CCSD(T)": 7.59}, {"member": "TaFCl3", "ωB97M-V": 7.33, "PBE0-D3(BJ)": 7.22, "r²SCAN-D4": 7.11, "B2GP-PLYP-D3(BJ)": 7.14, "CCSD(T)": 7.22}, {"member": "TaF2Cl3", "ωB97M-V": 10.72, "PBE0-D3(BJ)": 10.54, "r²SCAN-D4": 10.51, "B2GP-PLYP-D3(BJ)": 10.7, "CCSD(T)": 10.79}], "agreement": {"margin": 0.05, "all methods": {"on_each_member's_sign": {"agree": 3, "disagree": 0}, "on_each_pair's_order": {"agree": 3, "disagree": 0}}, "PBE0-D3(BJ) against ωB97M-V": {"on_each_member's_sign": {"agree": 3, "disagree": 0}, "on_each_pair's_order": {"agree": 3, "disagree": 0}, "mean_difference": -0.153, "mean_absolute_difference_as_percent_of_the_mean_size": 1.8, "mean_absolute_difference_in_changes_between_members_as_percent_of_their_mean_size": 2.1}, "r²SCAN-D4 against ωB97M-V": {"on_each_member's_sign": {"agree": 3, "disagree": 0}, "on_each_pair's_order": {"agree": 3, "disagree": 0}, "mean_difference": -0.21, "mean_absolute_difference_as_percent_of_the_mean_size": 2.4, "mean_absolute_difference_in_changes_between_members_as_percent_of_their_mean_size": 0.6}, "B2GP-PLYP-D3(BJ) against ωB97M-V": {"on_each_member's_sign": {"agree": 3, "disagree": 0}, "on_each_pair's_order": {"agree": 3, "disagree": 0}, "mean_difference": -0.133, "mean_absolute_difference_as_percent_of_the_mean_size": 1.6, "mean_absolute_difference_in_changes_between_members_as_percent_of_their_mean_size": 5.0}, "CCSD(T) against ωB97M-V": {"on_each_member's_sign": {"agree": 3, "disagree": 0}, "on_each_pair's_order": {"agree": 3, "disagree": 0}, "mean_difference": -0.0467, "mean_absolute_difference_as_percent_of_the_mean_size": 1.1, "mean_absolute_difference_in_changes_between_members_as_percent_of_their_mean_size": 5.3}}}, {"quantity": "the adiabatic electron affinity, in eV", "methods_and_checks": ["Single points in PySCF, in a triple-zeta basis with diffuse functions (quadruple zeta for CCSD(T)), on ωB97X-D3(BJ) structures, with a shared spin–orbit shift and, unless the value is vertical, zero-point energy. A member may never have been made. Each ion has the lowest form that any start reached. Other isomers weren't searched for, and may lie lower. The check that follows covers only the members that are marked as within it. On 36 measured adiabatic electron affinities of transition metals' compounds (mostly oxides and carbonyls, with only two halides), ωB97M-V is off by a mean of 0.20 eV (9.8%), which passes the limit of 12% that was set beforehand, as do its trends."], "members": [{"member": "TaCl3", "note": "The methods disagree on the spin of TaCl3: the triplet is lower in PBE0-D3(BJ), by up to 0.03 eV. The relaxed TaCl3 is taken as the singlet in every method. In ωB97M-V, TaCl3 is a mixture of spins (⟨S²⟩ is 0.43, against 0.00 for a pure singlet), and no energy is corrected for that. Its own record has more doubts.", "ωB97M-V": 1.27, "PBE0-D3(BJ)": 1.42, "r²SCAN-D4": 1.28, "B2GP-PLYP-D3(BJ)": 1.24, "CCSD(T)": 1.3}, {"member": "TaFCl3", "note": "In ωB97M-V, TaFCl3⁻ is a mixture of spins (⟨S²⟩ is 0.18, against 0.00 for a pure singlet), and no energy is corrected for that.", "ωB97M-V": 1.99, "PBE0-D3(BJ)": 1.75, "r²SCAN-D4": 1.76, "B2GP-PLYP-D3(BJ)": 1.85, "CCSD(T)": 2.05}, {"member": "TaF2Cl3", "ωB97M-V": 2.44, "PBE0-D3(BJ)": 2.25, "r²SCAN-D4": 2.07, "B2GP-PLYP-D3(BJ)": 2.23, "CCSD(T)": 2.34}], "agreement": {"margin": 0.05, "all methods": {"on_each_member's_sign": {"agree": 3, "disagree": 0}, "on_each_pair's_order": {"agree": 3, "disagree": 0}}, "PBE0-D3(BJ) against ωB97M-V": {"on_each_member's_sign": {"agree": 3, "disagree": 0}, "on_each_pair's_order": {"agree": 3, "disagree": 0}, "mean_difference": -0.0933, "mean_absolute_difference_as_percent_of_the_mean_size": 10.2, "mean_absolute_difference_in_changes_between_members_as_percent_of_their_mean_size": 33.3}, "r²SCAN-D4 against ωB97M-V": {"on_each_member's_sign": {"agree": 3, "disagree": 0}, "on_each_pair's_order": {"agree": 3, "disagree": 0}, "mean_difference": -0.197, "mean_absolute_difference_as_percent_of_the_mean_size": 10.7, "mean_absolute_difference_in_changes_between_members_as_percent_of_their_mean_size": 32.5}, "B2GP-PLYP-D3(BJ) against ωB97M-V": {"on_each_member's_sign": {"agree": 3, "disagree": 0}, "on_each_pair's_order": {"agree": 3, "disagree": 0}, "mean_difference": -0.127, "mean_absolute_difference_as_percent_of_the_mean_size": 6.7, "mean_absolute_difference_in_changes_between_members_as_percent_of_their_mean_size": 15.4}, "CCSD(T) against ωB97M-V": {"on_each_member's_sign": {"agree": 3, "disagree": 0}, "on_each_pair's_order": {"agree": 3, "disagree": 0}, "mean_difference": -0.00333, "mean_absolute_difference_as_percent_of_the_mean_size": 3.3, "mean_absolute_difference_in_changes_between_members_as_percent_of_their_mean_size": 13.7}}}, {"quantity": "the peak of the total cross section for ionisation by electrons, in Å²", "methods_and_checks": ["The binary-encounter-Bethe (BEB) model, on PySCF's Hartree–Fock orbitals with its threshold moved to DFT's ionisation energy, or on G₀W₀'s levels from ωB97X-D3(BJ). Both have core potentials beyond Ne. On 1 measured peak cross section of a transition metal's compound, BEB on Hartree–Fock's levels is off by 0.30 Å² (2.0%), but that is too few to judge."], "members": [{"member": "TaCl3", "note": "The methods disagree on the spin of TaCl3: the triplet is lower in PBE0-D3(BJ), by up to 0.03 eV. The relaxed TaCl3 is taken as the singlet in every method. In ωB97M-V, TaCl3 is a mixture of spins (⟨S²⟩ is 0.43, against 0.00 for a pure singlet), and no energy is corrected for that.", "BEB on Hartree–Fock's levels": 13.6, "BEB on G₀W₀'s levels": 15.2}, {"member": "TaFCl3", "BEB on Hartree–Fock's levels": 13.4, "BEB on G₀W₀'s levels": 15.5}, {"member": "TaF2Cl3", "BEB on Hartree–Fock's levels": 13.5, "BEB on G₀W₀'s levels": 15.6}], "agreement": {"BEB on G₀W₀'s levels against BEB on Hartree–Fock's levels": {"on_each_member's_sign": {"agree": 3, "disagree": 0}, "on_each_pair's_order": {"agree": 1, "disagree": 2}, "mean_difference": 1.93, "mean_absolute_difference_as_percent_of_the_mean_size": 14.3, "mean_absolute_difference_in_changes_between_members_as_percent_of_their_mean_size": 250.0}}}, {"quantity": "the mean static electronic polarisability, in Å³", "methods_and_checks": ["ωB97M-V without its VV10 term, in PySCF, with all electrons in x2c-TZVPPall and diffuse functions. The polarisability is the electronic part alone, from the dipole in small static fields. The check that follows covers only the members that are marked as within it. On 16 measured polarisabilities (of hydrides, halides, three metallocenes and OsO4), ωB97M-V is off by a mean of 0.31 Å³ (3.6%), which passes the limit of 6% that was set beforehand, as do its trends."], "members": [{"member": "TaCl3", "note": "The methods disagree on the spin of TaCl3: the triplet is lower in PBE0-D3(BJ), by up to 0.03 eV. The relaxed TaCl3 is taken as the singlet in every method. In ωB97M-V, TaCl3 is a mixture of spins (⟨S²⟩ is 0.43, against 0.00 for a pure singlet), and no energy is corrected for that.", "ωB97M-V": 13.2}, {"member": "TaFCl3", "ωB97M-V": 12.4}, {"member": "TaF2Cl3", "ωB97M-V": 12.6}]}]}